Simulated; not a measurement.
{"formula": "AgBiF5", "space_group": "C2/c", "property": "magnetic ground state among collinear orders", "method": {"name": "r²SCAN", "program": "dft", "known_error": "On insulators without a U in our tests, it told rightly whether a magnet has a net moment or is an antiferromagnet in 124 of 135, missed measured ordered moments by 0.4 μB on average, and gave an order to 9 of 22 that really have none. Its competing phases and elements may have used one too. Put on one zero, their energies agreed within 0.13 meV per atom in nine of ten, but about one magnetic run in fifty ended in another state."}, "notes": ["The moments are spins alone, and a site's is that within a sphere whose radius is about 0.4 of its atom's shortest bond.", "A label such as F3 counts that element's sites, in the structure's order.", "The values with spin–orbit coupling rest on a further run, with no atom moved and the spins started along c. All the others leave it out."], "caution": "Some of these results are doubtful; see the notes after them.", "values": {"magnetic_order": "antiferromagnetic", "kind_of_order_is_decided_in_this_method": true, "net_moment_μB_per_formula_unit": 0.0, "site_moments_μB": {"Ag": [0.49, -0.49], "F3": [0.07, -0.07]}, "with_spin_orbit": {"sizes_of_spin_moments_μB": {"Ag": 0.48}}, "without_it_on_the_same_k_points": {"sizes_of_spin_moments_μB": {"Ag": 0.49}}, "list_of_orders": [{"order": "the ground state's order (spins opposed in all of the Ag–Ag pairs at 3.78 Å and all at 6.02 Å)", "energy_meV_per_magnetic_atom": -65}, {"order": "spins opposed in all of the Ag–Ag pairs at 3.78 Å and none at 6.02 Å", "energy_meV_per_magnetic_atom": -62}, {"order": "spins opposed in half of the Ag–Ag pairs at 3.78 Å and all at 6.02 Å", "energy_meV_per_magnetic_atom": -44}, {"order": "spins opposed in half of the Ag–Ag pairs at 3.78 Å and none at 6.02 Å", "energy_meV_per_magnetic_atom": -37}, {"order": "parallel spins", "energy_meV_per_magnetic_atom": 0}]}, "structure": {"cell": {"a": 9.279, "b": 7.639, "c": 7.565, "beta": 112.9}, "sites": [["Ag", "4a", 0, 0, 0], ["Bi", "4e", 0, 0.4504, 0.25], ["F", "4e", 0, 0.1242, 0.25], ["F", "8f", 0.0058, 0.3352, 0.9488], ["F", "8f", 0.2413, 0.0309, 0.6298]], "relaxed_in": "r²SCAN", "starting_structure": "a calculated one from the Alexandria database"}, "ground_state": {"method": "r²SCAN", "program": "dft", "energy_above_hull_meV_per_atom": 58}, "notes_on_the_results": {"notes": ["By their coarse meshes of k-points, the list's energies can be several meV off.", "Spins are opposed in all of the Ag–Ag pairs at 3.78 Å. The spins form alternating (1 0 −1) layers, 3.4 Å apart.", "This is the lowest state found from eight collinear starts. The list's distances and energies, per Ag, are from rougher runs with fewer k-points, on the structure relaxed from parallel spins. With the two compared states relaxed and with the full k-points, this state lies 67 meV per Ag below parallel spins. The list leaves out further states, from −36 up. In the list, the state at 0 is a metal.", "The ground state's band edges weren't searched for again with spin–orbit coupling, so its gap with that may be too wide.", "Without a U, the gap in r²SCAN of a compound with moments on an open d shell can be several times too narrow."]}}